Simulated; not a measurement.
{"formula": "Ca2CoGa2", "space_group": "C2/m", "property": "magnetic moments under pressure", "method": {"name": "r²SCAN, from cells of slightly less and more volume with the shape and atoms relaxed, at 0 K", "program": "dft", "known_error": "In our tests of r²SCAN on three strongly magnetic metals, the net moment's fall with pressure was within 12% of the measured one in two of them, but three times too small in YFe₂, and in 29 crystals whose d ln m/d ln V was 1 or more, another meta-GGA found no magnetic order in half, and typically differed by a factor of two in the rest."}, "notes": ["The remaining notes are on the crystal's structure and ground state.", "r²SCAN puts the magnetic metals Cr, Fe and Co too low in energy beside many of their compounds, so one that has been made can seem unstable, most of all where that element is among its competing phases.", "r²SCAN can give a metal moments that are too large, or that the real one lacks, and can choose the wrong order."], "caution": "The crystal's structure or ground state is in some doubt; see the notes after the results.", "structure": {"cell": {"a": 10.543, "b": 4.42, "c": 10.738, "beta": 119.58}, "sites": [["Ca", "4i", -0.0016, 0, 0.1659], ["Ca", "4i", 0.1956, 0, 0.6103], ["Co", "4i", 0.2806, 0, 0.1318], ["Ga", "4i", 0.3355, 0, 0.934], ["Ga", "4i", 0.4907, 0, 0.3718]], "relaxed_in": "r²SCAN", "starting_structure": "a calculated one from the Alexandria database"}, "values": {"log_moment_slope_with_log_volume": 0.74, "hydrostatic_bulk_modulus_GPa": 42.9}, "ground_state": {"method": "r²SCAN", "program": "dft", "energy_above_hull_meV_per_atom": 99, "magnetic_order": "antiferromagnetic"}, "notes_on_the_results": {"notes": ["With 2% less and more volume (steps of 0.02 in ln V), and the shape and atoms relaxed, in the same magnetic order, the pressure changes by +0.90 and −0.81 GPa, which is a bulk modulus of 42.9 GPa. Each 1% of volume changes a by 0.61%, b by 0.12% and c by 0.26%, and the angles too.", "The integral of the spin density's size, which is 0.44 μB per atom, changes by −1.63% when squeezed and by +1.31% when stretched, so d ln m/d ln V is 0.74.", "The remaining notes are on the crystal's structure and ground state.", "In its magnetic order, a distortion shifts atoms by up to 0.02 Å, which is averaged out in the structure that is given."]}, "run_times": {"this_property": ["r²SCAN relaxation in a fixed cell, 11 runs (20 atoms, 240 k-points, spin-polarised): from 2.6 min (2 steps) to 6.1 min (3 steps) on 16 vCPUs, summing to 44 min."]}}